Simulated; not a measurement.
{"title": "the first reaction of Cl₂ near the Ge–Ge chain bond of (*Ge)(*GeF)GeF₂, on Ge(110), with one F on each top Ge atom (after 1 F₂)", "sort": "an etchant's first reaction at a bond", "process": "chemical etching, by neutral molecules or atoms in a vacuum, with no ions, light or solvent", "equation": "the surface + Cl₂(g) → Cl (on its neighbour Ge57) + Cl (on the site's own Ge49), with the surface's Ge49–Ge57 (the named bond) parted", "notation": "A star marks an atom that is bound to the rest of the solid, a dot a dangling bond, and (g) one molecule or atom in the gas.", "surface": "Ge(110), with one F on each top Ge atom. It was made from the H-ended face, with F in place of each H. The surface had already been through (*Ge)(*GeF)₂GeF + F₂(g) → (*Ge)(*GeF)GeF₂ + *GeF₂. Each earlier step gave the lowest such product that a search found, whatever its barrier.", "molecules": ["Cl₂, chlorine"], "method": {"slab": "The slab was cut from the bulk crystal, with 5 atomic layers and an H-capped back. The lowest layer and its H are held. For this record DFT relaxed all but the 24 held atoms of the slab's 86 (Ge₆₀H₁₂F₁₄), in a periodic cell of 12.00 by 11.31 Å at 90° (1.36 nm²) that is 27.5 Å high.", "dft": "Plane-wave PAW DFT, with a cutoff of 570 eV (around which the plane waves fade out), a 2×2 mesh of k-points shifted from Γ by 0.5 and 0.5 of a step, Gaussian smearing of 0.01 eV and a dipole correction. Each gas is one molecule in a box, at the same cutoff. Structures were converged on r²SCAN+rVV10's own forces, to 0.03 eV/Å unless a doubt says otherwise, by our optimiser, in which a learned potential only chooses the next point. Each energy is then a single point with a search for lower electronic states, magnetic ones included. The values in HSE06-D3(BJ), rev-vdW-DF2, RPBE and ωB97M-V are such single points on r²SCAN+rVV10's structures, and not those methods' own minima or saddles. RPBE has no dispersion term, so can put a state that dispersion binds, as it does a large adsorbed molecule, far too high.", "search": "Paths were searched with the potential PET-MAD (PET-MAD-S 1.6, learned from r²SCAN without spin), with D3(BJ) added. From 3 choices of reacting atoms it relaxed 112 poses with the bonds half made, tried to climb from 20 of them to saddles, and drove the bonds from 10 other starts, and found 16 paths, repeats included. The choices were of these sorts: end on; side on. 6 of the lowest paths were then tried in DFT. The record gives one that runs downhill from the gas if there is one, and otherwise the lowest, preferring those without side reactions. Each saddle has a negative curvature in DFT, and was followed down on both sides. A lower path, or another reaction altogether, may exist. Any barrier between the gas and the path's start wasn't searched for in DFT. Beside those counts, a second search from 40 new starts, with another learned potential, offered DFT no further path. Paths that begin after some other reaction were refused.", "zero_point_terms": "They are harmonic, from the vibrations of 7 atoms at and around the reacting bonds, with all the others held.", "warnings": "The optimiser's points go through the program's interface for dynamics, which can warn of a trajectory's energy whenever the search jumps to an unrelated structure. A real change of electronic state at a given structure shows against its single point, and is then listed as a doubt."}, "known_errors": ["Where 17 saddles from the same search were set against experiments, mostly for small molecules on silicon and metals, r²SCAN+rVV10's energy from the gas was off by 0.38 eV on average (70% of their mean size), and too low in 16. Against seven measured activation energies of eliminations from silanes, halodisilanes and germanes in the gas, r²SCAN+rVV10 with zero-point terms was off by 0.18 eV on average (8%), and missed our mark on the changes between like reactions (0.28 eV off, or about 100% of their mean size). On those molecules ωB97M-V (7%) and CCSD(T) (5%) met our marks. The highest step of one atom's removal didn't predict the measured activation energies of eight whole etches of Si and SiO₂, and missed our mark. Three of those, all by halogens or their atoms, had a stage for which no path to a stable product was found, and the other five were off by 0.8 eV on average (about 80%).", "In a random 44 steps with a whole barrier, a harder search from another seed moved that by a mean 0.04 eV (3%), and lowered no highest saddle by over 0.05 eV, but in two it found only a barrier 0.3 or 0.5 eV (5 or 48%) higher. Of eight with a partial or stray path, it lowered one by 1.05 eV (75% of those barriers' mean). Of 11 with no barrier, it gave a saddle in one. ", "Energies are electronic ones, extrapolated to no smearing, with no zero-point, thermal or entropy terms and no spin–orbit coupling. They hold for this slab and coverage, and the slab's size wasn't varied for this case.", "A surface that earlier steps prepared may not be in its lowest form. ", "Only this bond was searched, so the etchant may react more easily at another. ", "An earlier step can leave the site far uphill, by up to 4 eV on diamond and SiC and about 1 eV on H-ended (110) faces of Si and Ge. The next step can relieve that strain, which may then be half or more of its reaction energy."], "doubts": ["Some of these results are doubtful; see the notes after them."], "reacting_bonds": {"mechanism_searched": "A search for the cleavage of just this bond found no path from the whole etchant and surface. So this one asked only for one Cl–Cl bond's parting beside it, and the equation tells what followed.", "how_the_search_began": "end on", "bonds_to_break": ["Cl87–Cl88"], "pairs_that_the_search_drew_together": ["Ge49–Cl87"]}, "outcome": "Two saddles were found on the path.", "values": [{"quantity": "barrier", "definition": "The energy of saddle 1 less that of the adsorbed complex. It's the path's largest rise from a minimum to a later saddle. The path itself starts 0.06 eV above the latter, and no barrier between those two was calculated. Each method takes its own largest such value, among the sound states that it calculated, so in HSE06-D3(BJ), rev-vdW-DF2, RPBE and ωB97M-V it's from the adsorbed complex to saddle 2.", "eV": {"r²SCAN+rVV10": 0.37, "HSE06-D3(BJ)": 0.67, "rev-vdW-DF2": 0.22, "RPBE": 0.53, "ωB97M-V": 1.12}, "agreement": "The slab's 4 methods with dispersion span 0.90 eV, or 243% of r²SCAN+rVV10's value.", "zero_point_term_to_add_eV": {"r²SCAN+rVV10": -0.01}}, {"quantity": "saddle's energy from the gas", "definition": "The energy of saddle 1 less that of the reactants apart. It's negative where the saddle lies below the gas's level. Each method takes its own largest such value, among the sound states that it calculated, so in HSE06-D3(BJ), rev-vdW-DF2, RPBE and ωB97M-V it's from the reactants apart to saddle 2.", "eV": {"r²SCAN+rVV10": 0.02, "HSE06-D3(BJ)": 0.37, "rev-vdW-DF2": -0.07, "RPBE": 0.65, "ωB97M-V": 0.78}, "agreement": "The slab's 4 methods with dispersion disagree on the sign, and span 0.85 eV.", "zero_point_term_to_add_eV": {"r²SCAN+rVV10": 0.01}}, {"quantity": "reverse barrier", "definition": "The energy of saddle 1 less that of the path's end. It's the largest such rise on the way back from the path's end. Each method takes its own largest such value, among the sound states that it calculated, so in HSE06-D3(BJ), rev-vdW-DF2, RPBE and ωB97M-V it's from the path's end to saddle 2.", "eV": {"r²SCAN+rVV10": 2.54, "HSE06-D3(BJ)": 2.66, "rev-vdW-DF2": 2.02, "RPBE": 1.6, "ωB97M-V": 3.39}, "agreement": "The slab's 4 methods with dispersion span 1.37 eV, or 54% of r²SCAN+rVV10's value.", "zero_point_term_to_add_eV": {"r²SCAN+rVV10": -0.04}}, {"quantity": "largest rise", "definition": "Each method's own largest rise from one state to a later one, between the reactants and the products, among the states that it calculated. In r²SCAN+rVV10 it's from the adsorbed complex to saddle 1.", "eV": {"r²SCAN+rVV10": 0.37, "HSE06-D3(BJ)": 0.67, "rev-vdW-DF2": 0.22, "RPBE": 0.65, "ωB97M-V": 1.12}, "agreement": "The slab's 4 methods with dispersion span 0.90 eV, or 243% of r²SCAN+rVV10's value.", "zero_point_term_to_add_eV": {"r²SCAN+rVV10": -0.01}}, {"quantity": "adsorption energy", "definition": "The energy of the adsorbed complex less that of the reactants apart. It's negative where the gas binds, before it reacts. Only places near the reacting sites were searched.", "eV": {"r²SCAN+rVV10": -0.36, "HSE06-D3(BJ)": -0.3, "rev-vdW-DF2": -0.29, "RPBE": 0.12, "ωB97M-V": -0.34}, "agreement": "The slab's 4 methods with dispersion agree on the sign, and span 0.07 eV, or 19% of r²SCAN+rVV10's value. RPBE, without dispersion, has the opposite sign to r²SCAN+rVV10.", "zero_point_term_to_add_eV": {"r²SCAN+rVV10": 0.02}}, {"quantity": "reaction energy", "definition": "The energy of the path's end less that of the reactants apart. It's negative where the step releases energy. The product is the minimum in which this path ends, and may not be the lowest.", "eV": {"r²SCAN+rVV10": -2.52, "HSE06-D3(BJ)": -2.29, "rev-vdW-DF2": -2.08, "RPBE": -0.95, "ωB97M-V": -2.61}, "agreement": "The slab's 4 methods with dispersion agree on the sign, and span 0.53 eV, or 21% of r²SCAN+rVV10's value. RPBE, without dispersion, has the same sign as r²SCAN+rVV10.", "zero_point_term_to_add_eV": {"r²SCAN+rVV10": 0.04}}], "rate_constants": {"about": "log₁₀ of rates in s⁻¹ over one saddle at one site, by harmonic transition-state theory. Each takes its method's energies, and r²SCAN+rVV10's quantum vibrations of the atoms that the zero-point terms cover, with those under 50 cm⁻¹ raised to that. The spread is that of the methods with dispersion. It isn't the whole error, since tunnelling, other paths, anharmonic motion and the other atoms' entropy are left out. None is given where a barrier is too low for the theory, or from a molecule that the method binds by under 3kT. They haven't been checked against measurements, and aren't rates of growth or etching.", "tables": [{"of": "From the gas over saddle 1. It's for a free site and an ideal gas at 1 Torr, and holds while adsorbed molecules mostly desorb again. None is given where they would mostly fill the site. In HSE06-D3(BJ), RPBE and ωB97M-V another of the path's rises is larger, so there the step can be slower than this.", "rates": [{"celsius": 25, "log10_per_second": {"r²SCAN+rVV10": 1.2, "HSE06-D3(BJ)": -1.9, "rev-vdW-DF2": 3.1, "RPBE": -7.2, "ωB97M-V": -4.6}, "spread_in_decades": 7.7}, {"celsius": 250, "log10_per_second": {"r²SCAN+rVV10": 1.6, "HSE06-D3(BJ)": -0.1, "rev-vdW-DF2": 2.7, "RPBE": -3.1, "ωB97M-V": -1.7}, "spread_in_decades": 4.4}, {"celsius": 600, "log10_per_second": {"r²SCAN+rVV10": 2.0, "HSE06-D3(BJ)": 1.0, "rev-vdW-DF2": 2.7, "RPBE": -0.8, "ωB97M-V": 0.0}, "spread_in_decades": 2.7}]}, {"of": "From the adsorbed complex over saddle 1. The molecule can desorb instead, so this doesn't rank gases by how readily they react. In HSE06-D3(BJ) and ωB97M-V another of the path's rises is larger, so there the step can be slower than this.", "rates": [{"celsius": 25, "log10_per_second": {"r²SCAN+rVV10": 5.6, "HSE06-D3(BJ)": 3.5, "rev-vdW-DF2": 8.6, "RPBE": null, "ωB97M-V": 0.1}, "spread_in_decades": 8.5}, {"celsius": 250, "log10_per_second": {"r²SCAN+rVV10": 8.3, "HSE06-D3(BJ)": 7.0, "rev-vdW-DF2": 10.0, "RPBE": null, "ωB97M-V": 5.1}, "spread_in_decades": 4.9}, {"celsius": 600, "log10_per_second": {"r²SCAN+rVV10": 9.7, "HSE06-D3(BJ)": 8.9, "rev-vdW-DF2": 10.7, "RPBE": null, "ωB97M-V": 7.8}, "spread_in_decades": 2.9}]}, {"of": "Backwards from the path's end over saddle 1. In HSE06-D3(BJ), RPBE and ωB97M-V another of the path's rises is larger, so there the step can be slower than this.", "rates": [{"celsius": 25, "log10_per_second": {"r²SCAN+rVV10": -29.3, "HSE06-D3(BJ)": -28.5, "rev-vdW-DF2": -20.0, "RPBE": -11.3, "ωB97M-V": -36.7}, "spread_in_decades": 16.7}, {"celsius": 250, "log10_per_second": {"r²SCAN+rVV10": -10.9, "HSE06-D3(BJ)": -10.5, "rev-vdW-DF2": -5.6, "RPBE": -0.7, "ωB97M-V": -15.1}, "spread_in_decades": 9.5}, {"celsius": 600, "log10_per_second": {"r²SCAN+rVV10": -1.2, "HSE06-D3(BJ)": -0.9, "rev-vdW-DF2": 2.0, "RPBE": 5.0, "ωB97M-V": -3.7}, "spread_in_decades": 5.7}]}]}, "states": {"about": "All of these are r²SCAN+rVV10's, unless a key names another method. An atom's number is its place in the cell, and a bonded neighbour is any atom within about 1.3 times the sum of the covalent radii, which at a saddle can be a mere contact. Energies count from the surface before the step, with any arriving gas far away. An imaginary wavenumber is from DFT's curvature along a direction that the optimiser's model gave, so its size is a lower limit. Bader's charges are left out where their basins were doubtful, and on a slab with covalent bonds between like atoms, where their signs can mislead. Löwdin's are on another scale, and are too positive by the electrons that their orbitals miss, as their mean shows. A slab's gap and edges are those of the whole thin slab at its k-points, surface states and underside included, so they aren't the material's own. Those points omit Γ, so they can overstate even the slab's gap, and serve only to compare states. Where a molecule has no bound empty level, its LUMO is a state of its box. The dipole is the whole cell's, and is positive where its positive end is on top.", "in_order": [{"state": "the surface before the step", "is": "a minimum", "bonded_neighbours_Å": {"Ge49": "F73 1.74, F85 1.75, Ge45 2.43, Ge57 2.46"}, "loewdin_charges_e": {"Ge49": 1.02, "mean of all atoms": 0.03}, "gap_eV": {"r²SCAN+rVV10": 2.02, "HSE06-D3(BJ)": 2.41}, "band_edges_from_the_vacuum_eV": {"r²SCAN+rVV10": {"highest_filled": -7.6, "lowest_empty": -5.59}, "HSE06-D3(BJ)": {"highest_filled": -7.91, "lowest_empty": -5.49}}, "dipole_e_Å": -1.99}, {"state": "the arriving gas", "is": "a molecule of Cl₂", "lengths_Å": {"Cl87–Cl88": 1.99}, "bonded_neighbours_Å": {"Cl87": "Cl88 1.99", "Cl88": "Cl87 1.99"}, "loewdin_charges_e": {"Cl87": 0.05, "Cl88": 0.05, "mean of all atoms": 0.05}, "homo_lumo_gap_eV": {"r²SCAN+rVV10": 3.47, "HSE06-D3(BJ)": 4.75}}, {"state": "the adsorbed complex", "is": "a minimum off the path, the lowest that was found with the gas whole, which may lie at another site", "energy_eV": -0.36, "lengths_Å": {"Cl87–Cl88": 1.99, "Cl88–Ge57": 3.3, "Cl88–Ge49": 3.37}, "bonded_neighbours_Å": {"Ge49": "F85 1.74, F73 1.74, Ge45 2.44, Ge57 2.45", "Ge57": "F81 1.73, Ge49 2.45, Ge51 2.45, Ge40 2.46", "Cl87": "Cl88 1.99", "Cl88": "Cl87 1.99"}, "loewdin_charges_e": {"Ge49": 1.01, "Ge57": 0.57, "Cl87": 0.07, "Cl88": 0.09, "mean of all atoms": 0.03}, "gap_eV": {"r²SCAN+rVV10": 2.01, "HSE06-D3(BJ)": 2.41}, "dipole_e_Å": -1.84}, {"state": "the path's start", "is": "a minimum", "energy_eV": -0.29, "lengths_Å": {"Cl87–Cl88": 1.99, "Ge49–Cl87": 3.57}, "other_bonds_since_the_reactants": "Ge49–F86 formed"}, {"state": "saddle 1", "is": "a saddle", "energy_eV": 0.02, "lengths_Å": {"Cl87–Cl88": 2.09, "Ge49–Cl87": 2.53}, "imaginary_wavenumber_per_cm": 26, "bonded_neighbours_Å": {"Ge49": "F85 1.75, F73 1.78, Ge45 2.47, Ge57 2.69, Cl87 2.53", "Cl87": "Cl88 2.09, Ge49 2.53", "Cl88": "Cl87 2.09"}, "loewdin_charges_e": {"Ge49": 1.01, "Cl87": 0.13, "Cl88": -0.02, "mean of all atoms": 0.03}, "gap_eV": {"r²SCAN+rVV10": 1.49, "HSE06-D3(BJ)": 1.92}, "dipole_e_Å": -1.75}, {"state": "intermediate 1", "is": "a minimum", "energy_eV": 0.0, "lengths_Å": {"Cl87–Cl88": 2.26, "Ge49–Cl87": 2.37}, "other_bonds_since_the_reactants": "Ge57–Cl87 formed"}, {"state": "saddle 2", "is": "a saddle", "energy_eV": 0.02, "lengths_Å": {"Cl87–Cl88": 2.33, "Ge49–Cl87": 2.28}, "imaginary_wavenumber_per_cm": 23, "bonded_neighbours_Å": {"Ge49": "F85 1.75, F73 1.76, F86 2.29, Cl87 2.28, Ge45 2.47", "Cl87": "Ge49 2.28, Ge57 2.51, Cl88 2.33", "Cl88": "Cl87 2.33"}, "loewdin_charges_e": {"Ge49": 1.13, "Cl87": 0.19, "Cl88": -0.26, "mean of all atoms": 0.03}, "gap_eV": {"r²SCAN+rVV10": 1.54, "HSE06-D3(BJ)": 1.87}, "dipole_e_Å": -2.26, "other_bonds_since_the_reactants": "Ge49–F86 and Ge57–Cl87 formed, and Ge49–Ge57 parted"}, {"state": "the path's end", "is": "a minimum", "energy_eV": -2.52, "lengths_Å": {"Cl87–Cl88": 3.27, "Ge49–Cl87": 4.33}, "bonded_neighbours_Å": {"Ge49": "F85 1.74, F73 1.77, F86 2.36, Cl88 2.11, Ge45 2.48", "Cl87": "Ge57 2.11", "Cl88": "Ge49 2.11"}, "loewdin_charges_e": {"Ge49": 1.19, "Cl87": -0.12, "Cl88": -0.11, "mean of all atoms": 0.03}, "gap_eV": {"r²SCAN+rVV10": 1.93, "HSE06-D3(BJ)": 2.34}, "dipole_e_Å": -1.87, "other_bonds_since_the_reactants": "Ge49–Cl88 and Ge57–Cl87 formed, and Ge49–Ge57 parted"}]}, "structures": {"about": "Positions in Å of the reacting groups and the atoms that hold them, with the vacuum along +z. The minima and saddles are r²SCAN+rVV10's. The slab is periodic in its plane, so two bonded atoms may be printed a cell apart.", "the path's start": "Ge45 6.08 -0.14 13.19; Ge49 6.35 0.90 15.38; Ge57 7.99 2.72 15.33; F73 7.00 -0.48 16.24; F85 4.88 1.06 16.30; F86 5.22 2.44 14.22; Cl87 7.88 1.79 18.47; Cl88 8.12 -0.02 19.25", "saddle 1": "Ge45 6.09 -0.11 13.20; Ge49 6.26 0.66 15.54; Ge57 8.02 2.68 15.40; F73 6.27 -1.05 16.06; F85 4.68 0.98 16.24; F86 5.35 2.50 14.35; Cl87 7.39 1.18 17.74; Cl88 7.58 0.50 19.70", "saddle 2": "Ge45 6.11 -0.17 13.16; Ge49 6.03 0.49 15.53; Ge57 8.03 2.83 15.38; F73 6.25 -1.13 16.19; F85 4.34 0.56 15.99; F86 5.28 2.41 14.54; Cl87 6.78 1.75 17.27; Cl88 6.11 1.37 19.47", "the path's end": "Ge45 6.05 -0.14 13.25; Ge49 5.98 0.26 15.69; Ge57 8.50 3.26 15.38; F73 5.90 -1.46 16.08; F85 4.39 0.64 16.29; F86 5.59 2.46 14.93; Cl87 7.42 4.13 16.97; Cl88 7.24 0.88 17.26"}, "notes_on_the_results": {"doubts": ["By the path's end, Ge49–Ge57 parted too. The search didn't ask for that, and the energies include it."]}, "run_times": ["r²SCAN+rVV10 relaxation, with the learned potential PET-MAD choosing the steps, 11 runs (84 to 88 atoms): 72 to 289 s each on 16 vCPUs (AMD EPYC, Intel Xeon).", "r²SCAN+rVV10 single point, with a search for lower electronic states, 16 runs (84 to 88 atoms): 163 to 435 s each on 16 vCPUs (AMD EPYC, Intel Xeon, Intel Xeon 6975P-C).", "search for the lowest product with the learned potential PET-MAD and D3(BJ), 2 runs (86 to 88 atoms): 184 to 265 s each on 16 vCPUs (AMD EPYC).", "r²SCAN+rVV10 relaxation of a molecule in the DFT code, with the learned potential PET-MAD choosing the steps, 2 runs (2 atoms): 16 to 18 s each on 8 vCPUs (AMD EPYC).", "r²SCAN+rVV10 single point of a molecule in the DFT code, with a search for lower electronic states, 2 runs (2 atoms): 18 s each on 8 vCPUs (AMD EPYC).", "relaxations with the learned potential PET-MAD and D3(BJ) (86 atoms): 174 s on 8 vCPUs (AMD EPYC).", "search for the step's paths with the learned potential PET-MAD and D3(BJ), 2 runs (88 atoms): 1,973 to 2,213 s each on 16 vCPUs (AMD EPYC).", "starts for a second search with the learned potential PET-MAD and D3(BJ), 2 runs (88 atoms): 333 to 377 s each on 8 vCPUs (AMD EPYC).", "searches for saddles and their ends with a learned potential, and not DFT, 2 runs (88 atoms): 124 to 278 s each on one shared H100.", "rev-vdW-DF2 single point of a molecule in the DFT code, with a search for lower electronic states (2 atoms): 14 s on 8 vCPUs (AMD EPYC).", "RPBE single point of a molecule in the DFT code, with a search for lower electronic states (2 atoms): 6 s on 8 vCPUs (AMD EPYC).", "HSE06-D3(BJ) single point of a molecule in the DFT code, with a search for lower electronic states (2 atoms): 15 s on 8 vCPUs (AMD EPYC).", "ωB97M-V single point of a molecule in the DFT code, with a search for lower electronic states (2 atoms): 20 s on 8 vCPUs (AMD EPYC).", "rev-vdW-DF2 single point, with a search for lower electronic states, 3 runs (86 to 88 atoms): 130 to 148 s each on 16 vCPUs (AMD EPYC, Intel Xeon).", "RPBE single point, with a search for lower electronic states, 3 runs (86 to 88 atoms): 121 to 226 s each on 16 vCPUs (AMD EPYC, Intel Xeon).", "HSE06-D3(BJ) single point, with a search for lower electronic states, 3 runs (86 to 88 atoms): 29 to 31 s each on one H100.", "ωB97M-V single point, with a search for lower electronic states, 3 runs (86 to 88 atoms): 79 to 93 s each on one H100.", "r²SCAN+rVV10 force constants by finite differences in the DFT code, 7 runs (86 to 88 atoms): 573 to 2,284 s each on 16 vCPUs (AMD EPYC, Intel Xeon).", "r²SCAN+rVV10 force constants by finite differences in the DFT code (2 atoms): 26 s on 8 vCPUs (AMD EPYC).", "r²SCAN+rVV10 search for saddles and their ends in the DFT code, with the learned potential PET-MAD choosing the steps (88 atoms): 4,288 s on 16 vCPUs (AMD EPYC).", "a run of the DFT code that needed more memory (86 atoms): 1,147 s on 16 vCPUs (Intel Xeon).", "rev-vdW-DF2 single points on 4 structures in the DFT code, with a search for lower electronic states (88 atoms): 945 s on 16 vCPUs (Intel Xeon).", "RPBE single points on 4 structures in the DFT code, with a search for lower electronic states (88 atoms): 609 s on 16 vCPUs (Intel Xeon).", "HSE06-D3(BJ) single points on 4 structures in the DFT code, with a search for lower electronic states (88 atoms): 156 s on one H100.", "ωB97M-V single points on 4 structures in the DFT code, with a search for lower electronic states (88 atoms): 555 s on one H100.", "search for open lines to the bond with the learned potential PET-MAD and D3(BJ) (88 atoms): 407 s on 16 vCPUs (Intel Xeon).", "r²SCAN+rVV10 search for a direct attack in the DFT code, with the learned potential PET-MAD choosing the steps, 2 runs (88 atoms): 623 to 4,553 s each on 16 vCPUs (AMD EPYC, Intel Xeon).", "search for an intact product with the learned potential PET-MAD and D3(BJ) (88 atoms): 408 s on 16 vCPUs (AMD EPYC)."]}